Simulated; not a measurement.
{"formula": "MoTe2", "space_group": "P6_3/mmc", "property": "a dopant's or impurity's charge states, levels and formation energy", "of": {"defect": "interstitial B"}, "series": ["Guests between the atoms in MoTe2 (P6_3/mmc)", "B between the atoms in different crystals"], "results": {"r²SCAN+rVV10": {"method": {"name": "r²SCAN+rVV10 supercell at one k-point, searched from several starting structures in PBEsol, corrected for its size, and set against HSE06's band edges, with the energies of the states that are stable or nearly so from a larger supercell of 114 atoms at four k-points", "program": "VASP 6.6.1 for the supercells and the alignment of the band edges, and our DFT code for the host's permittivities, gap in HSE06 and competing phases, with our own scripts for the search, the relaxations and the size correction", "known_error": "As it's run here, against 10 measured levels of interstitials (all in Si or Ge), this method was 0.08 eV off on average, or 7% of the gap (18% at worst), where guessing mid-gap is 27% off. Any that it didn't find in the gap (2) count as at its edge. That passed our mark. The tests of the method as it's run here weren't blind: the calculation, and our rules for which values count, were refined after results on those cases had been seen, though nothing was fitted to them. Formation energies were checked only for 8 interstitial 3d metals in Si, and were 0.43 eV (16%) from measured ones on average, and mostly too low.", "formation_energies": "They are VASP's, all lowered by 0.03 eV, which is our DFT code's difference from it on single points at a charge of +1, each with its own elements. That is because VASP's PAW files here are lighter."}, "values": {"host_band_gap_in_HSE06_eV": 1.19, "stable_charges": [1, 0, -1], "transition_levels": [{"charges": "+1/0", "above_valence_band_eV": 0.72, "below_conduction_band_eV": 0.47}, {"charges": "0/-1", "above_valence_band_eV": 0.8, "below_conduction_band_eV": 0.39}], "formation_energy_with_fermi_level_at_valence_band_top_eV": {"+1": 0.93, "0": 1.65, "-1": 2.45}, "formation_energy_with_fermi_level_in_mid_gap_eV": 1.52, "growth_for_these_energies": {"favours_the_defect": "most", "chemical_potentials_from_elements_at_0_K_eV": {"B": -0.23}, "in_equilibrium_with": ["elemental Te", "solid MoB₂ from the Materials Project"]}, "unpaired_electrons": {"+1": 0, "0": 1, "-1": 0}}, "bader_charges": {"method": "Bader's partition of r²SCAN+rVV10's density in our DFT code, on VASP's structures and spins, in units of e. They are usually much smaller than formal charges.", "by_the_cell's_charge": {"+1": {"guest": -0.39, "nearest_neighbours": [{"element": "Mo", "count": 3, "mean_charge": 0.68, "in_the_perfect_crystal": 0.68}, {"element": "Te", "count": 2, "mean_charge": -0.17, "in_the_perfect_crystal": -0.34}]}, "0": {"guest": -0.35, "nearest_neighbours": [{"element": "Mo", "count": 3, "mean_charge": 0.67, "in_the_perfect_crystal": 0.68}, {"element": "Te", "count": 4, "mean_charge": -0.23, "in_the_perfect_crystal": -0.34}]}, "−1": {"guest": -0.31, "nearest_neighbours": [{"element": "Mo", "count": 3, "mean_charge": 0.63, "in_the_perfect_crystal": 0.68}, {"element": "Te", "count": 6, "mean_charge": -0.28, "in_the_perfect_crystal": -0.34}]}}}, "second_code": {"method": "Our DFT code repeated the stable states in r²SCAN+rVV10 as single points on VASP's structures and spins, with its own PAW files and its own energies of the elements. It then searched each for a lower electronic state, with the spin free and the atoms held. The structures, the band edges, any change in a larger supercell and any hydrogen-like estimate are taken from the first calculation, so those aren't checked.", "levels_above_valence_band": {"(+1/0)": {"VASP_eV": 0.72, "dft_eV": 0.72, "difference_as_percent_of_the_gap": 0.0}, "(0/−1)": {"VASP_eV": 0.8, "dft_eV": 0.81, "difference_as_percent_of_the_gap": 0.9}}, "formation_energy_from_the_elements_in_mid_gap": {"VASP_eV": 1.32, "dft_eV": 1.29, "difference_as_percent": -2.3}, "search_by_charge": {"+1": "It found no state more than 0.05 eV lower.", "0": "It found no state more than 0.05 eV lower.", "−1": "It found no state more than 0.05 eV lower."}}, "g0w0": {"method": "Our DFT code ran G₀W₀ from r²SCAN, without spin–orbit coupling, on the host's own cell, with a k-mesh of 5×5×2, and on the defect's closed shells, with the supercell's 54 sites and one k-point. A closed shell's quasiparticle gives the level with the atoms held, and our own code corrects that for the cell's size, taking its charge as a point. It also adds the change that treating the layers as dielectric slabs makes to r²SCAN+rVV10's level in that cell. VASP's energy of the relaxation that follows is added where an electron leaves, and subtracted where one arrives. A level that takes several electrons at once is the mean of its steps. These levels weren't converged in the cell's size or checked against measurements, and a d or f level can depend strongly on the functional from which G₀W₀ starts.", "host's_gap_eV": 1.09, "levels": {"(+1/0)": {"r²SCAN+rVV10's_level_as_percent_of_HSE06's_gap": 61, "G₀W₀'s_level_above_its_valence_band_eV": 0.61, "as_percent_of_its_gap": 56, "steps": [{"from_charge": 1, "to_charge": 0, "G₀W₀'s_level_with_the_atoms_held_eV": 0.88, "r²SCAN+rVV10's_relaxation_energy_eV": 0.21, "change_in_a_larger_supercell_eV": -0.06}]}, "(0/−1)": {"r²SCAN+rVV10's_level_as_percent_of_HSE06's_gap": 68, "G₀W₀'s_level_above_its_valence_band_eV": 0.7, "as_percent_of_its_gap": 64, "steps": [{"from_charge": -1, "to_charge": 0, "G₀W₀'s_level_with_the_atoms_held_eV": 0.47, "r²SCAN+rVV10's_relaxation_energy_eV": 0.29, "change_in_a_larger_supercell_eV": -0.06}]}}}}, "HSE06": {"method": {"name": "HSE06 supercell at one k-point, with the atoms relaxed from where r²SCAN+rVV10 left them after a search in PBEsol, and corrected for its size, with r²SCAN+rVV10's changes of energy in a larger supercell of 114 atoms at four k-points", "program": "Our DFT code, after the semilocal runs in VASP 6.6.1, with our own scripts for the search, the relaxations and the size correction", "known_error": "As it's run here, against 9 measured levels of interstitials (all in Si or Ge), this method was 0.13 eV off on average, or 12% of the gap (28% at worst), where guessing mid-gap is 26% off. Any that it didn't find in the gap (2) count as at its edge. That missed our pass mark, since it lacked over a fifth of the levels. It gave no value for 1 more. The tests of the method as it's run here weren't blind: the calculation, and our rules for which values count, were refined after results on those cases had been seen, though nothing was fitted to them."}, "values": {"host_band_gap_eV": 1.21, "stable_charges": [1, 0, -1], "transition_levels": [{"charges": "+1/0", "above_valence_band_eV": 0.58, "below_conduction_band_eV": 0.63}, {"charges": "0/-1", "above_valence_band_eV": 0.67, "below_conduction_band_eV": 0.54}], "capture_of_a_carrier": {"check_of_the_relaxation_energy": {"method": "r²SCAN+rVV10 in VASP, on its own structures, corrected for each cell's size", "in_the_first_supercell_at_one_k_point_eV": 0.21, "in_114_atoms_with_four_k_points_eV": 0.2}, "charge_before": 1, "captures": "electron", "zero_phonon_line_eV": 0.63, "relaxation_energy_eV": 0.22, "mean_phonon_energy_meV": 24, "huang_rhys_factor": 9.1, "classical_barrier_to_nonradiative_capture_eV": 0.19, "emission_peak_if_radiative_eV": 0.41, "emission_width_at_300_K_eV": 0.26}}}, "DD-RSH-CAM": {"method": {"name": "DD-RSH-CAM supercell at one k-point, with the atoms relaxed from where r²SCAN+rVV10 left them after a search in PBEsol, and corrected for its size, with r²SCAN+rVV10's changes of energy in a larger supercell of 114 atoms at four k-points", "program": "Our DFT code, after the semilocal runs in VASP 6.6.1, with our own scripts for the search, the relaxations and the size correction", "known_error": "As it's run here, against 9 measured levels of interstitials (all in Si or Ge), this method was 0.23 eV off on average, or 20% of the gap (54% at worst), and mostly too high, where guessing mid-gap is 26% off. Any that it didn't find in the gap (2) count as at its edge. That missed our pass mark, since it lacked over a fifth of the levels. It gave no value for 1 more. The tests of the method as it's run here weren't blind: the calculation, and our rules for which values count, were refined after results on those cases had been seen, though nothing was fitted to them."}, "values": {"host_band_gap_eV": 1.14, "stable_charges": [1, 0, -1], "transition_levels": [{"charges": "+1/0", "above_valence_band_eV": 0.56, "below_conduction_band_eV": 0.58}, {"charges": "0/-1", "above_valence_band_eV": 0.69, "below_conduction_band_eV": 0.45}], "capture_of_a_carrier": {"check_of_the_relaxation_energy": {"method": "r²SCAN+rVV10 in VASP, on its own structures, corrected for each cell's size", "in_the_first_supercell_at_one_k_point_eV": 0.21, "in_114_atoms_with_four_k_points_eV": 0.2}, "charge_before": 1, "captures": "electron", "zero_phonon_line_eV": 0.58, "relaxation_energy_eV": 0.19, "mean_phonon_energy_meV": 23, "huang_rhys_factor": 8.3, "classical_barrier_to_nonradiative_capture_eV": 0.19, "emission_peak_if_radiative_eV": 0.38, "emission_width_at_300_K_eV": 0.24}}}}, "formation_energy_from_the_elements_in_mid_gap": {"about": "The guest comes from its element at 0 K, and any atom that it replaces returns to its own, so no compound limits their chemical potentials. The Fermi level is in the middle of HSE06's gap, and each method has its own lowest charge there. The elements have r²SCAN's structures and magnetic orders in each method, but for weak moments and moves worth under 0.05 eV, and any change that r²SCAN found in a larger supercell is added in each. Unless it's noted otherwise, the r²SCAN and rev-vdW-DF2 values are VASP's, shifted by our DFT code's difference from it on single points in r²SCAN. The HSE06 value comes from the same code and supercells as its levels, with no dispersion forces. The rev-vdW-DF2 value comes from single points in VASP on r²SCAN's structures and spins, at each charge within 0.5 eV of the lowest in r²SCAN. HSE06's and rev-vdW-DF2's formation energies haven't been checked against measurements. The charge in mid-gap is +1 in r²SCAN+rVV10, 0 in HSE06, +1 in rev-vdW-DF2.", "r²SCAN+rVV10": {"program": "VASP, shifted towards our DFT code", "charge": 1, "energy_eV": 1.29}, "HSE06": {"program": "our DFT code", "charge": 0, "energy_eV": 1.2, "by_charge_with_fermi_level_at_valence_band_top_eV": {"+1": 0.62, "0": 1.2, "−1": 1.87}}, "rev-vdW-DF2": {"program": "VASP, shifted towards our DFT code", "charge": 1, "energy_eV": 1.21}, "agreement": {"on_the_sign": "they agree", "spread_eV": 0.09, "spread_as_percent_of_the_mean_size": 7}}, "explaining_quantities": {"about": "These are for the first supercell, and the charges that came out stable, except those whose energy is only an estimate. Each functional relaxes from the last one's structure, and stops once it's predicted to gain under 8 meV more (16 in r²SCAN, after its first step), so distances may be a few hundredths of an Å off its own minimum, or still the last one's. One k-point can split bonds that should be equal, by as much as 6% for a soft centre in a narrow gap, and so a splitting of that size doesn't show a real distortion. A guest's move off its site may be false too. Orbitals are Kohn–Sham ones at the supercell's one k-point, which misses the band edges, and count from that functional's own valence-band top with no correction for the cell's charge, so they aren't transition levels. The nearest atoms needn't all be bonded.", "host_band_edges_on_r²SCAN+rVV10's_structure_with_the_mean_potentials_aligned": {"r²SCAN+rVV10": {"valence_band_top_eV": 0.0, "conduction_band_bottom_eV": 0.86}, "HSE06": {"valence_band_top_eV": -0.25, "conduction_band_bottom_eV": 0.94}}, "host_static_permittivity_in_r²SCAN_principal_values": [8.9, 20.4, 20.4], "r²SCAN+rVV10": {"moments_and_shares": "within VASP's atomic spheres", "by_charge": {"+1": {"no_atom_moved_in_this_functional": true, "nearest_atoms_Å": {"Mo": [2.07, 2.25, 2.26], "Te": [2.49, 2.52, 2.53, 2.56]}, "largest_move_of_a_host_atom_Å": 0.39, "the_cell's_moment_μB": 0, "highest_filled_orbital": {"eV": -0.19, "percent_on_the_guest": 0}, "lowest_empty_orbital": {"eV": 0.71, "percent_on_the_guest": 3}}, "0": {"no_atom_moved_in_this_functional": true, "nearest_atoms_Å": {"Mo": [2.13, 2.27, 2.28], "Te": [2.58, 2.58, 2.59, 2.59]}, "largest_move_of_a_host_atom_Å": 0.31, "the_cell's_moment_μB": 1, "moment_on_the_guest_μB": 0.03, "highest_filled_orbital": {"eV": 0.32, "percent_on_the_guest": 3}, "lowest_empty_orbital": {"eV": 0.83, "percent_on_the_guest": 4}}, "-1": {"no_atom_moved_in_this_functional": true, "nearest_atoms_Å": {"Mo": [2.24, 2.25, 2.26], "Te": [2.67, 2.67, 2.68, 2.68, 2.71, 2.71]}, "largest_move_of_a_host_atom_Å": 0.21, "the_cell's_moment_μB": 0, "highest_filled_orbital": {"eV": 0.4, "percent_on_the_guest": 4}, "lowest_empty_orbital": {"eV": 1.14, "percent_on_the_guest": 0}}}}, "HSE06": {"moments_and_shares": "Hirshfeld's and Voronoi's, in our DFT code", "by_charge": {"+1": {"no_atom_moved_in_this_functional": true, "nearest_atoms_Å": {"Mo": [2.07, 2.25, 2.26], "Te": [2.47, 2.5, 2.52, 2.54]}, "largest_move_of_a_host_atom_Å": 0.39, "the_cell's_moment_μB": 0, "highest_filled_orbital": {"eV": -0.21, "percent_on_the_guest": 0}, "lowest_empty_orbital": {"eV": 1.04, "percent_on_the_guest": 5}}, "0": {"no_atom_moved_in_this_functional": true, "nearest_atoms_Å": {"Mo": [2.13, 2.27, 2.28], "Te": [2.56, 2.56, 2.57, 2.57]}, "largest_move_of_a_host_atom_Å": 0.31, "the_cell's_moment_μB": 1, "moment_on_the_guest_μB": 0.04, "highest_filled_orbital": {"eV": 0.17, "percent_on_the_guest": 6}, "lowest_empty_orbital": {"eV": 1.2, "percent_on_the_guest": 8}}, "-1": {"no_atom_moved_in_this_functional": true, "nearest_atoms_Å": {"Mo": [2.24, 2.25, 2.26], "Te": [2.65, 2.66, 2.66, 2.66, 2.69, 2.69]}, "largest_move_of_a_host_atom_Å": 0.21, "the_cell's_moment_μB": 0, "highest_filled_orbital": {"eV": 0.32, "percent_on_the_guest": 7}, "lowest_empty_orbital": {"eV": 1.49, "percent_on_the_guest": 0}}}}, "DD-RSH-CAM": {"moments_and_shares": "Hirshfeld's and Voronoi's, in our DFT code", "by_charge": {"+1": {"no_atom_moved_in_this_functional": true, "nearest_atoms_Å": {"Mo": [2.07, 2.25, 2.26], "Te": [2.47, 2.51, 2.52, 2.54]}, "largest_move_of_a_host_atom_Å": 0.39, "the_cell's_moment_μB": 0, "highest_filled_orbital": {"eV": -0.19, "percent_on_the_guest": 0}, "lowest_empty_orbital": {"eV": 1.01, "percent_on_the_guest": 5}}, "0": {"no_atom_moved_in_this_functional": true, "nearest_atoms_Å": {"Mo": [2.13, 2.27, 2.28], "Te": [2.57, 2.57, 2.57, 2.57]}, "largest_move_of_a_host_atom_Å": 0.31, "the_cell's_moment_μB": 1, "moment_on_the_guest_μB": 0.04, "highest_filled_orbital": {"eV": 0.17, "percent_on_the_guest": 5}, "lowest_empty_orbital": {"eV": 1.18, "percent_on_the_guest": 8}}, "-1": {"no_atom_moved_in_this_functional": true, "nearest_atoms_Å": {"Mo": [2.24, 2.25, 2.26], "Te": [2.66, 2.66, 2.66, 2.66, 2.69, 2.7]}, "largest_move_of_a_host_atom_Å": 0.21, "the_cell's_moment_μB": 0, "highest_filled_orbital": {"eV": 0.34, "percent_on_the_guest": 7}, "lowest_empty_orbital": {"eV": 1.44, "percent_on_the_guest": 0}}}}}, "structure": {"host": {"relaxed_in": "r²SCAN+rVV10", "relaxed_by": "our DFT code", "cell": {"a": 3.542, "c": 14.181}, "sites": [["Mo", "2c", "1/3", "2/3", 0.25], ["Te", "4f", "1/3", "2/3", 0.6235]], "starting_structure": "a measured one from the Crystallography Open Database"}, "defect_in_r²SCAN+rVV10": {"supercell_vectors_Å": [[10.627, 0.0, 0.0], [5.313, 9.203, 0.0], [0.0, 0.0, 14.181]], "the_16_nearest_atoms_from_the_guest_by_charge_Å": {"+1": [["Mo", 0.02, 2.07, 0.03], ["Mo", -1.64, -1.54, 0.02], ["Mo", 1.67, -1.52, 0.02], ["Te", -1.67, 0.67, -1.71], ["Te", -1.67, 0.67, 1.76], ["Te", 1.74, 0.68, -1.72], ["Te", 1.73, 0.67, 1.76], ["Te", 0.03, -2.57, -1.86], ["Te", 0.03, -2.55, 1.91], ["Mo", -3.52, 1.65, 0.02], ["Mo", 3.57, 1.64, 0.03], ["Te", 0.04, 3.9, -1.9], ["Te", 0.04, 3.9, 1.95], ["Mo", 0.03, -4.5, 0.03], ["Te", -3.5, -2.37, -1.79], ["Te", -3.49, -2.37, 1.84]], "0": [["Mo", 0.0, 2.13, 0.0], ["Mo", -1.82, -1.36, 0.0], ["Mo", 1.83, -1.36, 0.0], ["Te", -1.72, 0.81, -1.74], ["Te", -1.72, 0.81, 1.74], ["Te", 1.73, 0.8, -1.74], ["Te", 1.74, 0.8, 1.74], ["Te", 0.01, -2.35, 1.81], ["Te", 0.01, -2.35, -1.81], ["Mo", 3.54, 1.8, 0.0], ["Mo", -3.54, 1.81, 0.0], ["Mo", 0.01, -4.36, 0.0], ["Te", 0.01, 3.99, -1.9], ["Te", 0.01, 3.99, 1.9], ["Te", -3.55, -2.26, 1.85], ["Te", -3.55, -2.26, -1.85]], "-1": [["Mo", -1.93, -1.12, 0.0], ["Mo", 0.03, 2.25, 0.0], ["Mo", 1.97, -1.11, 0.0], ["Te", -1.74, 1.04, -1.74], ["Te", -1.74, 1.04, 1.74], ["Te", 0.03, -2.03, 1.74], ["Te", 0.03, -2.04, -1.73], ["Te", 1.79, 1.03, 1.75], ["Te", 1.79, 1.03, -1.75], ["Mo", -3.53, 2.06, 0.0], ["Mo", 0.02, -4.1, 0.0], ["Mo", 3.56, 2.05, 0.0], ["Te", -3.56, -2.06, 1.89], ["Te", -3.56, -2.06, -1.88], ["Te", 0.03, 4.17, -1.86], ["Te", 3.62, -2.06, -1.87]]}}}, "notes": {"on all the methods": ["Charges from +3 to −1 were calculated, in a supercell of 54 atoms whose images lie 10.6 Å apart. There, at one mean-value k-point, away from Γ, VASP relaxed 76 defect structures with PBEsol, and then, with r²SCAN+rVV10, the best at each charge that the defect held. A relaxation stops, often at its first step in the second functional, once it is predicted to gain under 4 meV more in the first or 8 meV in the second (16 after its first step), and that gain is counted. One that runs out of steps may have up to 50 meV left. The size correction (after Kumagai and Oba) uses a static permittivity of 9 to 20 by axis. That correction takes the crystal as uniform, and served for the search's comparisons of sites, structures and spins in PBEsol and r²SCAN+rVV10, and for relaxation energies. For the formation energies and levels it was then replaced, in each functional and supercell, by a like correction for a Gaussian charge in a stack of dielectric slabs, one for each layer, with 0.5 Å of vacuum between them and the same overall permittivities. That includes a dipole across the nearest gap between layers, whose size was matched to the far atoms' potentials. None of the tests against measurements used the slabs. Of the structures in PBEsol, 36 began from random places, at charges of +1, 0 and −1. Where PBEsol left other forms near the best there, the lowest few were relaxed in r²SCAN+rVV10 too. Last, three in PBEsol began from the best structure of a nearby charge. That stage found no clearly lower state that is counted.", "Each layer's mean position in its plane was held, since in a supercell one defect can make whole layers slide, as it couldn't in a large crystal.", "Only its likeliest places and some random ones were calculated, so a lower one may have been missed.", "A guest that takes a host atom's site, and leaves that atom between the others, can count as this defect too, but the search often misses such forms. The values aren't compared with those of the two as separate defects, which may cost less.", "Only the nearest neighbours are listed, so longer bonds may be left out.", "Every value leaves out spin–orbit coupling, which in r²SCAN+rVV10 hardly changes the host's gap.", "The host was relaxed with its symmetry kept. On a coarser k-mesh that both codes took, VASP's gap with the supercell's PAW files differs from our DFT code's in HSE06 by −0.004 eV (−0.3%), and in DD-RSH-CAM by +0.008 eV (+0.7%).", "DD-RSH-CAM's share of exact exchange comes from the electronic permittivity in r²SCAN, and wasn't made self-consistent. Fitted to the screening in the random-phase approximation on r²SCAN's bands, its inverse range is 1.32 Å⁻¹.", "The search can still miss a lower structure. In 91 settled defects of a random sample, twelve further random starting structures at each charge that they held lowered the least energy at some Fermi level by over 0.1 eV in 11, in r²SCAN's first supercell. The median of those falls was 0.4 eV (17% of the gap), and the largest 1.9 eV. Counting unstable charges too, 27 of 424 states fell by over 0.1 eV. This record's values include no such further random structures.", "To scale any error here, 0.1 eV is 8.4% of this crystal's gap in HSE06. The tests and other runs of ours that the methods' notes cite mostly used earlier builds of the programs."], "on r²SCAN+rVV10": ["Aligned by the mean electrostatic potential, HSE06's valence-band top lies 0.25 eV below r²SCAN+rVV10's, and its conduction-band bottom 0.08 eV above r²SCAN+rVV10's, whose gap is 0.86 eV with the supercell's settings. Unless it is said below, a deep level stays put while those edges move, so its depth changes by that edge's shift.", "With r²SCAN+rVV10, VASP also relaxed the states that are stable or nearly so in a larger supercell, of 114 atoms whose images lie 15.4 Å apart, and corrected them likewise. That changed their energies by +0.01 eV at +1, −0.06 eV at 0, −0.01 eV at 0 with the electron trapped and −0.11 eV at −1. In that cell they and the perfect crystal were last relaxed with four k-points in place of one, which by itself changed their energies by up to 0.01 eV, except that a state with a trapped or a widely spread carrier kept one, and takes that change from a state without it. The results include those changes, while the structures and the relaxation that follows a capture are the first cell's. Any other charge takes the change of the nearest one that was repeated without a trapped carrier. Counting from the valence-band top, the first cell alone gave (+1/0) at 0.79 eV; (0/−1) at 0.86 eV.", "At a charge of +1, it has 3 Mo at 2.07 to 2.26 Å and 2 Te at 2.49 to 2.52 Å. At a charge of 0, with one unpaired electron and 56% of the atoms' spin on two Mo, it has 3 Mo at 2.13 to 2.28 Å and 4 Te at 2.58 Å. At a charge of −1, it has 3 Mo at 2.25 Å and 6 Te at 2.67 to 2.71 Å.", "From its element at 0 K, whatever else that would form, it costs 0.23 eV less.", "At a charge of 0 the defect can capture a hole from the valence-band top, which frees 0.72 eV. The atoms then move, by 3.6 amu^½ Å in mass-weighted distance, and give 0.29 eV to phonons, so the emission peaks at 0.43 eV. By the forces that set off that motion, the phonons' mean energy is 34 meV, and so the Huang–Rhys factor is 8.7. That makes the band 0.23 eV wide at half its height in the cold, and 0.31 eV at 300 K. The two states' parabolas cross 0.16 eV up, which is the classical barrier to capture without light. Any error in HSE06's gap passes into these energies. Stiff modes rule the phonons' mean energy, so the Huang–Rhys factor is a lower bound. In our tests of an earlier version of this method in GaN, emission peaks were 0.15 to 0.9 eV too low, or 4 to 26% of its gap.", "The charge 0 is stable by only 0.04 eV, which is within this method's error, so it may not be stable at all.", "The chemical potentials rest on energies at 0 K in r²SCAN+rVV10, by our DFT code, of the elements, the host and any competing phases, each relaxed within its symmetry and searched for lower magnetic states in small cells. Those phases were picked from lists of known and predicted crystals by earlier calculations and learned potentials' estimates, so one may have been missed. Unmeasured cells that seem to be only the host with a little of the guest weren't counted."], "on HSE06": ["Our DFT code then relaxed the perfect cell and five of the defect's structures in HSE06, on the same lattice but without dispersion forces. The perfect cell's atoms moved by up to 0.02 Å, which gained 0.15 eV, and the defect's structures were given the same moves beforehand. The valence-band top and the gap of 1.21 eV are HSE06's by our DFT code for the crystal's own cell, whose atoms were relaxed likewise, but on a k-mesh and with its symmetry kept. That widened the gap by 0.02 eV.", "At each structure's end our DFT code searched for a lower electronic state, with the net spin free. The atoms were held in that search, so it can miss a state that is lower only once they have moved. For the states that count it found none more than 0.03 eV lower.", "With r²SCAN+rVV10, VASP also relaxed the states that are stable or nearly so in a larger supercell, of 114 atoms whose images lie 15.4 Å apart, and corrected them likewise. That changed their energies by +0.01 eV at +1, −0.06 eV at 0 and −0.11 eV at −1. In that cell they and the perfect crystal were last relaxed with four k-points in place of one, which by itself changed their energies by up to 0.01 eV, except that a state with a trapped or a widely spread carrier kept one, and takes that change from a state without it. HSE06 wasn't run in that cell, and its energies at those charges are given the same changes. Any other charge takes the change of the nearest one that was repeated without a trapped carrier. Where its own electron is spread and not trapped, that state takes the change of the one without it.", "As the Fermi level rises through the gap, the defect's charge goes from +1 to 0, then −1. (+1/0) lies 0.58 eV above the valence-band top and 0.63 eV below the conduction-band bottom. (0/−1) lies 0.67 eV above the valence-band top and 0.54 eV below the conduction-band bottom.", "Counting from the valence-band top, the study from r²SCAN+rVV10's energies, in HSE06's gap of 1.19 eV on r²SCAN's structure, has (+1/0) at 0.72 eV; (0/−1) at 0.80 eV.", "At a charge of +1, it has 3 Mo at 2.07 to 2.26 Å and 3 Te at 2.47 to 2.52 Å. At a charge of 0, with one unpaired electron and 61% of the atoms' spin on three Mo, it has 3 Mo at 2.13 to 2.28 Å and 4 Te at 2.57 Å. At a charge of −1, it has 3 Mo at 2.25 Å and 6 Te at 2.65 to 2.69 Å.", "The defect's own relaxation in HSE06 gained 0.01 eV at +3, 0.00 eV at +1, 0.00 eV at 0 and 0.00 eV at −1.", "At a charge of +1 the defect can capture an electron from the conduction-band bottom, which frees 0.63 eV. The atoms then move, by 3.6 amu^½ Å in mass-weighted distance, and give 0.22 eV to phonons, so the emission peaks at 0.41 eV. By the forces that set off that motion, the phonons' mean energy is 24 meV, and so the Huang–Rhys factor is 9.1. That makes the band 0.17 eV wide at half its height in the cold, and 0.26 eV at 300 K. The two states' parabolas cross 0.19 eV up, which is the classical barrier to capture without light. Any error in HSE06's gap passes into these energies. Stiff modes rule the phonons' mean energy, so the Huang–Rhys factor is a lower bound. This hybrid's light, as it's calculated here, wasn't checked against measurement.", "The charge 0 is stable by only 0.05 eV, which is within this method's error, so it may not be stable at all."], "on DD-RSH-CAM": ["Our DFT code then relaxed the perfect cell and five of the defect's structures in DD-RSH-CAM, on the same lattice but without dispersion forces. The perfect cell's atoms moved by up to 0.02 Å, which gained 0.10 eV, and the defect's structures were given the same moves beforehand. The valence-band top and the gap of 1.14 eV are DD-RSH-CAM's by our DFT code for the crystal's own cell, whose atoms were relaxed likewise, but on a k-mesh and with its symmetry kept. That widened the gap by 0.01 eV. DD-RSH-CAM's share of exact exchange falls from 100% at short range to 6% at long range, which is the inverse of the crystal's electronic permittivity, and is half way between at 0.4 Å. Where a band edge is made of d levels whose shell isn't full, DD-RSH-CAM's gap can be far too wide: by 1 to 3 eV in the monoxides from MnO to NiO (Liu et al., 2020, J. Phys.: Condens. Matter 32, 015502). In our tests it is 0.7 eV too wide in TiO₂, whose shell is empty, and in LiCoO₂, whose cobalt has no moment, it is 6.5 eV where HSE06 gives 4.2.", "At each structure's end our DFT code searched for a lower electronic state, with the net spin free. The atoms were held in that search, so it can miss a state that is lower only once they have moved. For the states that count it found none more than 0.03 eV lower.", "With r²SCAN+rVV10, VASP also relaxed the states that are stable or nearly so in a larger supercell, of 114 atoms whose images lie 15.4 Å apart, and corrected them likewise. That changed their energies by +0.01 eV at +1, −0.06 eV at 0 and −0.11 eV at −1. In that cell they and the perfect crystal were last relaxed with four k-points in place of one, which by itself changed their energies by up to 0.01 eV, except that a state with a trapped or a widely spread carrier kept one, and takes that change from a state without it. DD-RSH-CAM wasn't run in that cell, and its energies at those charges are given the same changes. Any other charge takes the change of the nearest one that was repeated without a trapped carrier. Where its own electron is spread and not trapped, that state takes the change of the one without it.", "As the Fermi level rises through the gap, the defect's charge goes from +1 to 0, then −1. (+1/0) lies 0.56 eV above the valence-band top and 0.58 eV below the conduction-band bottom. (0/−1) lies 0.69 eV above the valence-band top and 0.45 eV below the conduction-band bottom.", "Counting from the valence-band top, the study from r²SCAN+rVV10's energies, in HSE06's gap of 1.2 eV, has (+1/0) at 0.72 eV; (0/−1) at 0.80 eV. That puts (+1/0) 0.47 eV and (0/−1) 0.39 eV below HSE06's conduction-band bottom.", "At a charge of +1, it has 3 Mo at 2.07 to 2.26 Å and 3 Te at 2.47 to 2.52 Å. At a charge of 0, with one unpaired electron and 60% of the atoms' spin on three Mo, it has 3 Mo at 2.13 to 2.28 Å and 4 Te at 2.57 Å. At a charge of −1, it has 3 Mo at 2.25 Å and 6 Te at 2.66 to 2.70 Å.", "The defect's own relaxation in DD-RSH-CAM gained 0.00 eV at +3, 0.00 eV at +1, 0.00 eV at 0 and 0.00 eV at −1.", "At a charge of +1 the defect can capture an electron from the conduction-band bottom, which frees 0.58 eV. The atoms then move, by 3.6 amu^½ Å in mass-weighted distance, and give 0.19 eV to phonons, so the emission peaks at 0.38 eV. By the forces that set off that motion, the phonons' mean energy is 23 meV, and so the Huang–Rhys factor is 8.3. That makes the band 0.16 eV wide at half its height in the cold, and 0.24 eV at 300 K. The two states' parabolas cross 0.19 eV up, which is the classical barrier to capture without light. Any error in DD-RSH-CAM's gap passes into these energies. Stiff modes rule the phonons' mean energy, so the Huang–Rhys factor is a lower bound. This hybrid's light, as it's calculated here, wasn't checked against measurement.", "The charge 0 is stable by only 0.06 eV, which is within this method's error, so it may not be stable at all."]}, "run_times": ["HSE06 single point, with a search for lower states, in our DFT code, 2 runs (54 to 55 atoms): 574 to 699 s each on 8 vCPUs (AMD EPYC).", "HSE06 relaxation, with a search for lower states, in our DFT code, 6 runs (54 to 55 atoms): 440 to 1,951 s each on 8 vCPUs (AMD EPYC, Intel Xeon).", "HSE06 band edges of the host in our DFT code (6 atoms): 5 s on 16 vCPUs (AMD EPYC).", "HSE06 relaxation of the host's own cell in our DFT code (6 atoms): 12 s on 8 vCPUs (AMD EPYC).", "HSE06 band edges of the host in our DFT code (6 atoms): 23 s on 8 vCPUs (Intel Xeon).", "DD-RSH-CAM single point, with a search for lower states, in our DFT code, 2 runs (54 to 55 atoms): 892 to 1,652 s each on 8 vCPUs (AMD EPYC, Intel Xeon).", "DD-RSH-CAM relaxation, with a search for lower states, in our DFT code, 6 runs (54 to 55 atoms): 336 to 2,549 s each on 8 vCPUs (AMD EPYC, Intel Xeon).", "DD-RSH-CAM band edges of the host in our DFT code (6 atoms): 8 s on 16 vCPUs (AMD EPYC).", "DD-RSH-CAM relaxation of the host's own cell in our DFT code (6 atoms): 12 s on 8 vCPUs (AMD EPYC).", "DD-RSH-CAM band edges of the host in our DFT code (6 atoms): 22 s on 8 vCPUs (Intel Xeon).", "HSE06 single point of a reference in our DFT code (12 atoms): 18 s on 8 vCPUs (AMD EPYC).", "r²SCAN+rVV10 single point, with a search for lower states, in our DFT code, 4 runs (54 to 55 atoms): 156 to 269 s each on 8 vCPUs (AMD EPYC, Intel Xeon).", "r²SCAN+rVV10 single point of a reference in our DFT code (12 atoms): 3 s on 8 vCPUs (AMD EPYC).", "G₀W₀ of the host in our DFT code (6 atoms): 19 s on 16 vCPUs (AMD EPYC).", "G₀W₀ of a doped supercell in our DFT code, 2 runs (55 atoms): 484 s each on 16 vCPUs (Intel Xeon)."]}